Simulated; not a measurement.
{"formula": "La2YSn", "space_group": "P4/mmm", "property": "optical response and colour of a metal", "method": {"name": "r²SCAN", "program": "dft", "known_error": "In our tests on 21 metals, its reflectance near 633 nm missed the measured one by 4 percentage points in the median, but by 19 to 28 in copper, TiN and AuAl₂, and in an earlier test by 38 in VN."}, "notes": ["The spectrum is that of independent particles, without local fields or spin–orbit coupling. The free electrons' damping isn't calculated, but taken as 0.1 eV. The transitions between bands are smeared by 0.1 eV, and their lifetimes, which would smooth peaks and dips, are left out.", "A reflectance is a flat surface's at normal incidence, and the colour is that of its mirror reflection in daylight. They and ε are means over polarisations. The film is free-standing and has that mean ε, and the sunlight is AM1.5G. The sphere is far smaller than the wavelength, and a value for a range is a mean over photon energy. The dip is the lowest clear local minimum from 390 to 750 nm, and its place is only rough.", "r²SCAN misplaces the f levels of La, so the transitions from or to them are unreliable.", "The lowest plasmon is taken as the first energy at which ε₁ rises through zero with an ε₂ under 2, or under 5 if that zero is sharp. The strongest peak of energy loss can lie far higher. Over 8 eV ε₁ often grazes zero, so the plasmon can be many eV wide, and another zero could have counted. Its energy hasn't been tested against measurement."], "structure": {"cell": {"a": 4.856, "c": 5.203}, "sites": [["La", "2e", 0, 0.5, 0.5], ["Y", "1a", 0, 0, 0], ["Sn", "1c", 0.5, 0.5, 0]], "relaxed_in": "r²SCAN", "starting_structure": "a calculated one from the Alexandria database"}, "values": {"unscreened_plasma_energy_of_free_electrons_eV": 3.62, "polarisation_of_plasmon_and_onset": "none, as they are those of the mean ε", "lowest_plasmon_eV": 10.69, "interband_onset_eV": null, "reflectance_percent": {"450 nm": 46, "550 nm": 60, "633 nm": 60, "650 nm": 60}, "permittivity_at_633_nm": {"ε1": -6.3, "ε2": 20}, "dip_in_reflectance": {"wavelength_nm": 430, "reflectance_percent": 43}, "interband_ε2": {"0.5 eV": 81, "0.75 eV": 51, "1 eV": 37, "1.25 eV": 29, "1.5 eV": 24, "2 eV": 19, "3 eV": 12, "5 eV": 7.6}, "plasmonic_quality_−ε1/ε2_at_633_nm": 0.32, "colour_CIELAB": {"L*": 81, "a*": -3, "b*": 12, "C*": 12}, "sunlight_absorbed_by_an_opaque_piece_percent": 39, "daylight_through_a_10_nm_film_percent": 28, "width_of_hyperbolic_range_eV": 0.0, "absorption_of_a_small_sphere_in_water_um2_per_um3": {"400 to 700 nm": 19, "700 to 1350 nm": 5.4}, "mean_interband_ε2_from_800_to_2500_nm": 40}, "ground_state": {"method": "r²SCAN", "program": "dft", "energy_above_hull_meV_per_atom": 68, "magnetic_order": "none"}, "notes_on_the_results": {"notes": ["The free electrons' plasma energy is 3.62 eV (3.6 across c and 3.7 along c). The mean ε₁ first rises through zero at 2.86 eV, but with an ε₂ of 10 that is too damped to count as a plasmon. The lowest zero that is sharp, or has little loss, is the plasmon at 10.69 eV.", "Up to 8 eV, the mean ε₂ of the transitions between bands has a local peak of 13 at 3.2 eV. It is already over 1 at 0.3 eV, the lowest energy that is looked at, so no onset is given. A clear window, in which it stays under 1 just above the plasmon, is looked for only where the plasmon lies under 5 eV.", "At 633 nm, by axis, ε is −9.6 + 21i across c and 0.30 + 18i along c. Depending on the polarisation, it reflects 65% across c and 51% along c, a contrast of 13 points by the unrounded values.", "Between 0.5 and 5 eV, a small sphere of it in water absorbs with its most prominent peak at 2.76 eV, where its cross-section for each volume is 29 μm² per μm³ and ε is −2.1 + 9.1i for the polarisation that absorbs most. By 5 eV that cross-section has risen further, to 71. The sphere's plasmon needs ε₁ near −3.5 and a small ε₂.", "From 2.63 eV to 2.89 eV, ε₁ is negative for one polarisation and positive for another, and that is the widest of several such stretches. But to count as hyperbolic it has to be larger in size than ε₂ in both, and no such range is 0.05 eV wide. Within that stretch it comes nearest at 2.84 eV, where ε is −0.82 + 9.2i across c and 1.1 + 12i along c."]}, "run_times": {"this_property": ["r²SCAN single point with independent-particle optics (4 atoms, 490 k-points, 245-point k-mesh for the optics, 90 bands, k·p interpolation between the k-points): 37 s on 4 vCPUs (AMD EPYC)."]}}